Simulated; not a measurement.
{"property": "formation energy and charge levels of a defect in a 2D semiconductor or insulator", "host": "monolayer phosphorene (black phosphorus)", "formula": "P", "defect": "Te on a site of P beside a vacancy on a site of P in the same plane of atoms", "symbol": "Te_P–v_P", "series": ["Atoms on a site of P, beside a vacancy on a site of P in the same plane of atoms, in monolayer phosphorene, with what is put in changing", "Monolayers with Te on the site of an atom beside a vacancy on the site of an atom in the same plane of atoms, with the host changing"], "method": "Plane-wave PAW DFT in our DFT code, on a free-standing monolayer that repeats only in its plane, with no symmetry and no vibrations. r²SCAN+rVV10 made 82 rough relaxations in a cell of 48 sites at one k-point, from different sites, remade bonds, random moves and net spins, and from the lowest neutral shapes among 120 relaxations in a learned potential. The search had no starts from the learned potential PET-MAD. In 3,051 other cases its starts gave a neutral form over 0.1 eV (4% of a typical gap) below the other first starts' in 1.0%, and such a form of another defect in 2.4%. That test covered only neutral states. r²SCAN+rVV10 relaxed the lowest few at each charge in the main cell of 144 sites at Γ, and HSE06, which has no dispersion here, relaxed the lowest few of those, and each charge's shape at the next. r²SCAN+rVV10 also tried HSE06's lowest. rev-vdW-DF2 relaxed only r²SCAN+rVV10's lowest, or failing that HSE06's. Each of these three functionals has its own lattice, which is held. Forces were brought under 0.025 eV/Å. The charges from −2 to +2 were tried. The screened hybrid is a single point on HSE06's structure. It is r²SCAN with a share of exact exchange that follows the sheet's calculated screening, from 7% at short range to 100% at long range. Spin–orbit coupling is only in the values that name it, which are single points with any moment along the normal. Each listed charge's lowest state in the main cell was tested by our DFT code's search for lower electronic states. A charged cell is corrected to a lone defect by our own form of the dielectric-slab correction (after Komsa and others, Phys. Rev. X 4, 031044), with r²SCAN+rVV10's static polarisabilities and the far atoms' potentials.", "lab_check_and_known_error": "This kind missed its lab check for levels, sites and ionisation energies, and passed it for the type of doping. The levels were measured by tunnelling in Mo and W dichalcogenides on substrates, while these sheets are free, and are themselves uncertain by 0.1 to 0.35 eV. With spin–orbit shifts added, HSE06's one-electron levels missed 21 measured depths by 0.30 eV on average (14% of the gap, against a mark of 10%), mostly by being shallower, and ordered 87% of clearly different pairs rightly. Its charge transition levels missed 12 by 0.29 eV (15%), the screened hybrid's by 0.27 (14%), and both ordered only 55% rightly. HSE06 had the measured type of doping in 24 of 26 cases, and the site, shape or spin in 10 of 14, some of them measured on thicker crystals, and two hosts' ionisation energies missed by 3% on average. Before doubtful measurements were set aside those were 25 of 29, 10 of 15 and, for three hosts, 6%. No formation energy was checked against a measurement. In r²SCAN+rVV10, and mostly in Mo and W dichalcogenides, a cell about twice as large moved formation energies and levels by 0.02 eV on average (under 1% of the mean energy or gap), though a shallow carrier's can move by 0.2. In that functional VASP repeated 49 formation energies to 0.02 eV on average (0.7% of their mean size), and 99 levels to under 0.01 eV (0.3% of the gap). In 59 cases from across this kind, a search with three times the starts found an HSE06 state that was over 0.1 eV lower (4% of a typical gap) at 10 of 195 charges, by up to 0.85 eV, though at none in a Mo or W dichalcogenide.", "definitions": "A defect counts as named while its guests stay near their sites and no other atom leaves its own by most of a bond. Other defects of the same atoms, such as swaps, weren't searched in full. Charge transition levels are thermodynamic, between the lowest shapes and spins found at each charge, and include the weakly screened energy of charging a sheet in vacuum. Of the band gaps, only the screened hybrid's and G₀W₀'s have that energy too, so a level just beyond another method's edge (a negative depth) can be inside a free sheet's gap. The screened hybrid's depths can be a few tenths of an eV too large, as its gap is mostly wider than G₀W₀'s and lacks spin–orbit coupling. A substrate or a dielectric would narrow the gap, and make donors and acceptors shallower. A carrier spreads over the cell if its mean weight on the outer half of the atoms is over 60% of that on all. A charge that is only such a carrier isn't counted, and a method that doesn't hold a charge has no value for its levels. A defect that is positive at mid-gap acts as a donor, and one that is negative as an acceptor, while a neutral one may still be a deep trap. There two charges are given where a level lies within 0.1 eV, and a neutral defect's spread carrier counts as given up. The screening length is 2π times the in-plane polarisability. One-electron levels are Kohn–Sham eigenvalues above that method's valence band, aligned by the far atoms with no charge correction. They're among the ten bands on either side of the last filled one, less those that spread over the cell. Without spin or spin–orbit coupling each holds two electrons. HSE06's solid reservoirs have r²SCAN+rVV10's cells, which are scaled to its own minimum unless they hold layers, chains or molecules. In a limit that is rich in one of the host's elements, the monolayer sets the other's, and no further compound is considered. A method in which the monolayer is unstable against its elements has no such limits. Heights count from the bent sheet, and nearest atoms are in Å from the defect's middle, with z along the normal. Moments are Hirshfeld's. A small v is a vacancy.", "notes": ["At the charge +2, r²SCAN+rVV10 didn't hold a further hole at the defect.", "At the charge +1, r²SCAN+rVV10 didn't hold a further hole at the defect.", "In r²SCAN+rVV10 the level to the charge -2 lies well inside the conduction band, and isn't listed.", "In the screened hybrid the charge -1 is stable over less than 0.15 eV, which is within the method's error."], "host_values": {"lattice_constants_Å": {"HSE06": [3.284, 4.583], "r²SCAN+rVV10": [3.288, 4.587], "rev-vdW-DF2": [3.309, 4.541]}, "bonds_in_HSE06_Å": {"P–P": [2.2, 2.23]}, "band_gap_eV": {"HSE06": 1.6, "screened hybrid": 2.15, "r²SCAN+rVV10": 1.03, "rev-vdW-DF2": 0.78, "r²SCAN+rVV10 with spin–orbit coupling": 1.03, "G₀W₀ from r²SCAN, on HSE06's structure": 2.18}, "valence_band_from_the_vacuum_eV": {"HSE06": -5.46, "screened hybrid": -5.76, "r²SCAN+rVV10": -5.2, "rev-vdW-DF2": -5.16, "r²SCAN+rVV10 with spin–orbit coupling": -5.2}, "static_screening_length_in_r²SCAN+rVV10_Å": 32.4}, "formation_energy_when_neutral_eV": {"from solid Te (P3_121) and black P": {"HSE06": 1.25, "r²SCAN+rVV10": 1.26, "rev-vdW-DF2": 1.12}, "with P from the monolayer itself": {"HSE06": 1.27, "r²SCAN+rVV10": 1.45, "rev-vdW-DF2": 1.33}}, "energy_to_part_it_into_its_two_neutral_defects_eV": {"HSE06": 1.99, "r²SCAN+rVV10": 1.81, "rev-vdW-DF2": 1.66}, "charge_with_the_Fermi_level_at_mid_gap": {"HSE06": "0", "screened hybrid": "0", "r²SCAN+rVV10": "0", "rev-vdW-DF2": "0"}, "charges_stable_within_the_gap": {"HSE06": [0], "screened hybrid": [0, -1]}, "charge_transition_levels": [{"transition": "(0/-1)", "caution": "Some of these results are doubtful; see the notes after them.", "from_the_vacuum_eV": {"HSE06": -3.53, "screened hybrid": -3.66, "r²SCAN+rVV10": -3.72, "rev-vdW-DF2": -3.8, "r²SCAN+rVV10 with spin–orbit coupling": -3.72}, "above_the_valence_band_eV": {"HSE06": 1.93, "screened hybrid": 2.1, "r²SCAN+rVV10": 1.47, "rev-vdW-DF2": 1.36, "r²SCAN+rVV10 with spin–orbit coupling": 1.48}, "below_the_conduction_band_eV": {"HSE06": -0.33, "screened hybrid": 0.05, "r²SCAN+rVV10": -0.44, "rev-vdW-DF2": -0.58, "r²SCAN+rVV10 with spin–orbit coupling": -0.45}, "notes_on_the_results": {"caution": ["At the charge -1 the carrier is lower when spread over the cell in r²SCAN+rVV10, where a higher state that holds it is counted."]}}], "agreement_of_the_methods": "HSE06, r²SCAN+rVV10 and rev-vdW-DF2 agree on the sign of the formation energy from the elements, and span 0.14 eV, or 11% of the largest. HSE06, screened hybrid, r²SCAN+rVV10 and rev-vdW-DF2 agree on its charge at mid-gap. From the vacuum, the 4 functionals' (0/-1) levels span 0.27 eV, or 17% of HSE06's gap.", "states": [{"charge": 0, "method": "HSE06", "net_spin_μB": 0, "structure": "One Te lies 0.52 Å outwards and 0.19 Å sideways from a site of P, with 2 P at 2.46 and 2.52 Å. A site of P is empty, and around it P–P is 2.33 Å, against 3.50 Å in the perfect sheet. The two sites are 2.21 Å apart, in one plane of atoms. Of the host's atoms, these have drawn together: P–P from 3.50 to 2.33 Å. The sheet bends by 0.4 Å across the cell.", "Bader_charges_e": ["Te +0.17"], "one_electron_levels_in_the_gap_eV": {"HSE06": [], "r²SCAN+rVV10 with spin–orbit coupling": []}, "nearest_atoms": ["Te -0.83 -0.83 1.69", "P 2.16 0.03 0.47", "P -0.90 -1.49 -0.75", "P 1.12 1.49 -1.03", "P -2.67 0.79 1.44", "P -0.64 2.80 -0.71", "P -2.38 1.45 -0.67", "P 4.10 1.07 0.59", "P 0.81 -3.74 1.03", "P -0.69 3.88 1.23"], "next_states_found": [{"higher_by_eV": {"HSE06": 0.48}, "net_spin_μB": 0, "structure": "One Te lies 0.08 Å inwards and 1.09 Å sideways from a site of P, with 4 P at 2.64 (×2) and 2.74 (×2) Å. A site of P is empty, and around it P–P is 3.82 Å, against 3.50 Å in the perfect sheet. The two sites are 2.20 Å apart, in one plane of atoms. The sheet bends by 0.2 Å across the cell."}]}, {"charge": -1, "method": "HSE06", "net_spin_μB": 1, "structure": "One Te lies 0.12 Å outwards and 0.82 Å sideways from a site of P, with 3 P at 2.55, 2.60 and 2.87 Å. A site of P is empty, and around it P–P is 4.02 Å, against 3.50 Å in the perfect sheet. The two sites are 2.21 Å apart, in one plane of atoms.", "largest_moments_μB": ["P 0.43", "Te 0.18", "P 0.08", "P 0.05"], "Bader_charges_e": ["Te +0.29"], "one_electron_levels_in_the_gap_eV": {"HSE06": ["0.38: up, filled, 95% on P, 5% on Te", "0.63: up, filled, 80% on P, 20% on Te", "0.42: down, filled, 92% on P, 8% on Te"], "r²SCAN+rVV10 with spin–orbit coupling": ["0.28 (×2): filled", "0.59: filled"]}, "charge_correction_eV": 0.6, "nearest_atoms": ["Te 0.52 0.46 1.11", "P 0.98 1.78 -1.03", "P 2.85 -0.68 1.03", "P -2.21 1.34 0.98", "P -0.43 -1.44 -1.31", "P -3.66 -0.32 0.96", "P 4.40 0.87 1.05", "P 2.67 3.18 -0.93"], "next_states_found": [{"higher_by_eV": {"HSE06": 0.04}, "net_spin_μB": 1, "structure": "One Te lies 0.49 Å outwards from a site of P, with 2 P at 2.45 and 2.52 Å. A site of P is empty, and around it P–P is 2.86 Å, against 3.50 Å in the perfect sheet. The two sites are 2.20 Å apart, in one plane of atoms. The sheet bends by 0.3 Å across the cell."}]}], "lowest_neutral_shapes_of_the_search": [{"method": "r²SCAN+rVV10, roughly, in the small cell", "above_the_lowest_eV": 0.0, "net_spin_μB": 0, "structure": "One P lies 0.54 Å inwards and 0.75 Å sideways from a site of P, with 3 P at 2.18, 2.27 and 2.34 Å. One Te lies 0.56 Å outwards and 0.21 Å sideways from a site of P, with 2 P at 2.47 and 2.56 Å. A site of P is empty. The sheet bends by 0.3 Å across the cell."}, {"method": "r²SCAN+rVV10, roughly, in the small cell", "above_the_lowest_eV": 0.5, "net_spin_μB": 0, "structure": "One Te lies 1.10 Å sideways from a site of P, with 4 P at 2.68 (×2) and 2.75 (×2) Å. A site of P is empty, and around it P–P is 3.84 Å, against 3.51 Å in the perfect sheet. The two sites are 2.20 Å apart, in one plane of atoms."}, {"method": "r²SCAN+rVV10, roughly, in the small cell", "above_the_lowest_eV": 0.81, "net_spin_μB": 0, "structure": "One P lies 0.30 Å outwards and 1.26 Å sideways from a site of P, with 3 P at 2.19, 2.31 and 2.38 Å. From it, that site's other neighbours are 1 P at 3.18 Å. One Te lies 0.43 Å outwards and 0.16 Å sideways from a site of P, with 2 P at 2.48 and 2.53 Å. A site of P is empty, and around it P–P is 3.20 Å, against 3.51 Å in the perfect sheet. Of the host's atoms, these have drawn together: P–P from 3.51 to 2.25 Å. The sheet bends by 0.2 Å across the cell."}], "run_times": ["r²SCAN+rVV10 single point in our DFT code (48 atoms): 12 s on 4 vCPUs (AMD EPYC).", "r²SCAN+rVV10 rough relaxations of the search, up to eight in turn, in our DFT code, 18 runs (47 atoms): 24 to 909 s each on 4 vCPUs (AMD EPYC 9755).", "relaxations with a learned potential, and not DFT (47 atoms): 4 s on one shared H100.", "r²SCAN+rVV10 single point in our DFT code, 4 runs (143 to 144 atoms): 32 to 162 s each on 16 vCPUs (AMD EPYC, AMD EPYC 9755).", "r²SCAN+rVV10 relaxation in our DFT code, 14 runs (143 atoms): 155 to 709 s each on 16 vCPUs (AMD EPYC 9755, Intel Xeon 6975P-C).", "HSE06 single point in our DFT code (144 atoms): 13 s on one H200.", "HSE06 relaxation in our DFT code, 5 runs (143 atoms): 12 to 23 s each on one H100.", "HSE06 search for a lower electronic state in our DFT code, 3 runs (143 atoms): 37 to 40 s each on one H100.", "r²SCAN+rVV10 search for a lower electronic state in our DFT code, 3 runs (143 atoms): 177 to 453 s each on 16 vCPUs (AMD EPYC 9755, Intel Xeon 6975P-C).", "screened hybrid single point in our DFT code (144 atoms): 35 s on one H200.", "screened hybrid single point with a search for a lower electronic state in our DFT code, 2 runs (143 atoms): 39 to 88 s each on one H100.", "rev-vdW-DF2 single point in our DFT code (144 atoms): 20 s on 16 vCPUs (AMD EPYC).", "rev-vdW-DF2 relaxation with a search for a lower electronic state in our DFT code, 2 runs (143 atoms): 155 to 490 s each on 16 vCPUs (AMD EPYC 9755).", "r²SCAN+rVV10 spin–orbit single point in our DFT code (144 atoms): 10 s on one H100.", "r²SCAN+rVV10 spin–orbit single point with a search for a lower electronic state in our DFT code, 2 runs (143 atoms): 13 to 26 s each on one H100."]}